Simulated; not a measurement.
{"material": "amorphous SiO₂/largely crystalline HfO₂ with an oxide layer of 50% Al and 50% P", "family": "dipole layers between amorphous silica and largely crystalline hafnia", "design": {"dopant": "P", "codopant": "Al", "share": 50}, "added_cations_1e14_per_cm2": {"Al": 3.63, "P": 3.63}, "method": "Learned potentials made this structure. NEP89 quenched the two films, and PET-MAD relaxed them, and then, with every mass set to 25 u, melted the middle of the stack at 5000 K, held it at 3200 K for 4.5 ps, cooled it to 1400 K in 9 ps and then to 100 K, and relaxed it. r²SCAN at 500 eV (PAW, Γ point, dipole correction) then relaxed it for up to 12 steps, towards 0.12 eV/Å. Atoms tagged 0 stayed where the potentials put them, and those tagged 2 moved as one body. The undoped stacks' and crystalline oxides' values were calculated beforehand in the DFT code, with the same PAW files. A threshold shift is the vacuum step of a blank, which is the same stack with a layer of HfO₂, less this stack's. In trials with P alone, no chain of bonds joined the silica to the hafnia in 3 of 16 cells. The shift of such a cell is that of two separate faces with the oxide between them, and not of a bonded gate stack.", "check_against_measurements": "This method missed its check: for six elements, differences between mean shifts were 0.32 V off, where 0.25 was allowed and predicting no change gives 0.44. That supports a large change's direction, and not its size. The other quantities are unchecked. Measured with Al alone, in other stacks: +40 mV for each 10¹⁴/cm² (Suarez-Segovia et al., IEEE Electron Device Letters), and +0.12 V for 0.56 nm of its oxide (Zheng et al., IEEE Transactions on Electron Devices, 2022). No measured shift was compared for P.", "limits": "There is no silicon channel, gate metal or fixed charge, and the layer was put at the interface by hand. The potentials have no explicit long-range electrostatics. PET-MAD's energies favour large dipoles more than r²SCAN's do, so it probably exaggerates differences between layers. The slab's free faces can set its gap. The melt's height is fixed by an assumed volume for each oxide, which the added thickness mostly repeats.", "note": "This is one small glass. Its step scatters from glass to glass by 0.6 to 1.2 V, depending on the layer, so only the mean of many is a prediction. A state's shares are as the DFT code divides it among the atoms, and another division would give other shares.", "zero_of_the_shifts": "The blank only adds HfO₂ to HfO₂, which should shift nothing, yet its vacuum step lies 0.26 ± 0.05 V from that of the stack with no layer, for an unknown cause. So the zero of these shifts is unsure by about that much, and those from the blank were mostly more negative than the measured ones. This layer's mean shift is negative from the blank and positive from the stack with no layer, so the calculation doesn't show which way it moves a threshold.", "threshold_shift_of_all_cells_V": {"mean": -0.025, "standard_error": 0.11, "cells": 124, "mean_from_the_stack_with_no_layer": 0.246}, "r2SCAN": {"vacuum_step_hafnia_less_silica_eV": -1.362, "slab_gap_eV": 4.373, "highest_filled_state_shares": {"Si": 0.04, "O": 0.96, "Hf": 0.0, "Al": 0.0, "P": 0.0}, "lowest_empty_state_shares": {"Si": 0.0, "O": 0.38, "Hf": 0.61, "Al": 0.01, "P": 0.0}, "threshold_shift_V": 0.096, "largest_force_left_eV_per_angstrom": 0.233, "dopants": {"Al": {"effective_coordination_number": 4.16, "oxygen_bond_angstrom": 1.795, "share_of_its_oxygens_on_Si": 0.12, "share_of_its_oxygens_on_Hf": 0.65}, "P": {"effective_coordination_number": 3.97, "oxygen_bond_angstrom": 1.535, "share_of_its_oxygens_on_Si": 0.12, "share_of_its_oxygens_on_Hf": 0.56}}, "Si_O_Si_bridges": 47, "oxygens_on_one_Si": 3, "O_O_bonds": 0}, "structure_from_the_learned_potentials": {"cell_angstrom": [10.5, 10.5, 29.0], "elements": "Si O Si O O O O O O Si O O Si O O O Si O O O Si O O O Si O O O O O Si O Si Si Si Si Si Si O O O O O Si Si O O O Si O O Si O Si Si O O Si O Si O O O O Si O O O O O Si O O O O Hf O O O O Hf O O Hf O Hf Hf O O O O O Hf O Hf O Hf O Hf Hf Hf O Hf O Hf O Hf O Hf O O Hf O O Hf O Hf O O O O O O Hf Hf Hf Hf O O O O Hf O O O O O O O O O Hf O O O O Al O O O Al O P O O P P O O Al O O O O O O P Al", "tags": "110101100111101110000000111110101111000111001001001010011001101110010001122221121222121211112112111212122211222112112211121112211222222211112212111111111111111111111111", "positions_angstrom": [[8.503, 4.381, 11.929], [8.425, 2.86, 12.567], [9.562, 9.841, 6.303], [10.266, 7.632, 11.852], [8.583, 8.67, 5.695], [9.833, 4.357, 10.984], [0.743, 2.181, 11.635], [3.155, 3.699, 7.858], [9.185, 4.072, 5.599], [3.293, 5.398, 11.254], [2.322, 0.322, 10.048], [0.23, 10.111, 11.368], [7.874, 8.501, 9.426], [2.905, 9.26, 7.591], [4.01, 8.781, 10.006], [5.607, 3.322, 9.571], [2.669, 9.352, 9.265], [1.441, 1.63, 7.294], [7.373, 2.01, 5.778], [2.531, 6.176, 7.308], [7.741, 3.559, 6.23], [5.068, 5.57, 7.588], [2.299, 7.861, 5.368], [6.284, 1.317, 8.05], [1.402, 0.725, 11.386], [1.321, 3.201, 9.558], [9.504, 8.686, 9.409], [4.406, 4.346, 11.754], [7.604, 0.212, 12.267], [8.574, 0.166, 7.32], [7.177, 9.169, 11.678], [7.752, 3.458, 7.885], [4.236, 8.324, 11.554], [6.887, 2.537, 8.929], [5.726, 3.671, 11.159], [7.503, 1.734, 11.768], [7.122, 0.737, 6.793], [2.515, 6.272, 5.691], [0.587, 4.054, 7.314], [2.236, 0.777, 12.836], [5.972, 2.289, 11.977], [3.423, 5.63, 9.675], [2.121, 0.061, 5.39], [1.067, 1.28, 5.725], [9.144, 7.244, 12.978], [4.037, 5.784, 5.214], [10.129, 0.573, 5.391], [1.48, 8.369, 9.819], [3.575, 5.255, 8.143], [0.416, 9.106, 6.815], [7.05, 4.616, 11.235], [7.108, 8.424, 6.394], [8.636, 5.712, 12.848], [5.492, 5.781, 6.028], [1.964, 9.177, 6.265], [7.083, 9.772, 10.054], [5.673, 8.714, 12.104], [1.657, 3.068, 8.03], [7.347, 8.009, 7.954], [0.789, 3.668, 10.99], [7.707, 7.695, 10.869], [6.373, 9.893, 6.235], [3.68, 6.836, 11.885], [1.842, 4.755, 11.616], [0.09, 8.659, 10.615], [0.985, 2.749, 5.016], [1.237, 5.369, 5.143], [7.82, 2.012, 10.164], [6.233, 7.219, 5.762], [6.572, 4.59, 5.702], [0.334, 4.105, 5.713], [8.017, 8.493, 13.167], [5.956, 2.475, 15.804], [2.391, 8.156, 22.163], [0.628, 3.223, 23.978], [4.14, 7.043, 22.45], [5.885, 5.636, 21.964], [7.516, 4.267, 19.928], [5.963, 9.281, 18.332], [7.644, 0.416, 23.915], [6.087, 0.29, 19.831], [4.136, 3.227, 23.977], [0.634, 0.414, 23.921], [4.134, 1.792, 22.452], [7.597, 1.424, 20.365], [0.64, 7.04, 22.457], [9.073, 5.305, 19.927], [7.632, 3.226, 23.974], [7.653, 6.848, 20.28], [7.5, 4.573, 16.035], [2.448, 1.99, 18.459], [3.098, 4.696, 17.735], [9.382, 4.376, 23.552], [0.832, 8.512, 16.665], [5.838, 5.467, 19.854], [2.378, 0.38, 21.967], [9.352, 0.185, 19.843], [7.749, 9.454, 19.968], [8.942, 6.035, 16.091], [2.382, 4.375, 23.552], [2.346, 0.524, 19.897], [5.884, 2.907, 22.157], [7.635, 7.994, 18.473], [4.132, 5.667, 23.918], [0.63, 1.789, 22.45], [4.146, 8.475, 23.978], [5.314, 0.418, 16.18], [8.967, 6.299, 18.13], [5.885, 4.377, 23.546], [7.639, 8.476, 23.976], [5.89, 8.159, 22.155], [4.362, 8.004, 18.323], [0.568, 1.608, 20.243], [9.383, 5.636, 21.971], [1.567, 5.648, 18.637], [2.136, 9.479, 14.632], [9.393, 9.628, 23.548], [9.393, 8.157, 22.163], [0.189, 4.208, 19.137], [0.798, 9.602, 20.036], [5.435, 1.288, 18.116], [0.644, 8.472, 23.984], [4.407, 4.134, 20.117], [4.238, 2.896, 18.683], [0.389, 2.334, 18.188], [7.635, 1.792, 22.446], [5.893, 9.625, 23.547], [0.743, 6.788, 20.281], [4.369, 6.97, 20.222], [5.887, 0.383, 21.964], [7.631, 5.668, 23.924], [7.64, 7.043, 22.451], [4.136, 0.416, 23.92], [2.381, 2.904, 22.167], [9.388, 0.382, 21.96], [2.376, 5.631, 21.968], [9.173, 1.533, 18.389], [4.213, 1.441, 20.32], [3.397, 9.328, 19.729], [9.397, 9.305, 18.068], [0.634, 5.664, 23.929], [2.391, 9.625, 23.552], [5.963, 6.723, 18.205], [9.382, 2.91, 22.158], [9.542, 7.335, 14.568], [0.599, 5.639, 16.8], [1.891, 8.227, 20.049], [4.185, 0.381, 14.374], [3.8, 9.614, 16.891], [7.824, 7.714, 16.339], [8.137, 8.939, 15.035], [10.136, 4.705, 14.824], [10.367, 9.686, 16.88], [2.328, 7.467, 18.498], [3.299, 9.205, 12.545], [0.859, 4.512, 15.675], [6.117, 3.924, 16.27], [6.756, 9.98, 15.434], [5.787, 3.996, 17.791], [3.546, 5.423, 16.106], [2.224, 4.817, 15.066], [0.73, 0.379, 17.311], [0.83, 3.162, 16.379], [3.515, 7.153, 16.305], [5.065, 4.798, 15.551], [9.512, 9.936, 15.643], [3.022, 10.23, 13.655], [2.526, 8.636, 16.129]]}, "structure_after_r2SCAN": {"cell_angstrom": [10.5, 10.5, 29.0], "elements": "Si O Si O O O O O O Si O O Si O O O Si O O O Si O O O Si O O O O O Si O Si Si Si Si Si Si O O O O O Si Si O O O Si O O Si O Si Si O O Si O Si O O O O Si O O O O O Si O O O O Hf O O O O Hf O O Hf O Hf Hf O O O O O Hf O Hf O Hf O Hf Hf Hf O Hf O Hf O Hf O Hf O O Hf O O Hf O Hf O O O O O O Hf Hf Hf Hf O O O O Hf O O O O O O O O O Hf O O O O Al O O O Al O P O O P P O O Al O O O O O O P Al", "tags": "110101100111101110000000111110101111000111001001001010011001101110010001122221121222121211112112111212122211222112112211121112211222222211112212111111111111111111111111", "positions_angstrom": [[8.47, 4.209, 11.936], [8.34, 2.706, 12.587], [9.562, 9.841, 6.303], [10.389, 7.382, 11.618], [8.583, 8.67, 5.695], [9.8, 4.178, 10.999], [0.788, 2.059, 11.618], [3.155, 3.699, 7.858], [9.185, 4.072, 5.599], [3.239, 5.382, 11.251], [2.354, 0.215, 10.062], [0.216, 9.952, 11.278], [7.971, 8.404, 9.388], [2.905, 9.26, 7.591], [4.117, 8.631, 9.849], [5.587, 3.323, 9.554], [2.743, 9.284, 9.24], [1.441, 1.63, 7.294], [7.373, 2.01, 5.778], [2.531, 6.176, 7.308], [7.741, 3.559, 6.23], [5.068, 5.57, 7.588], [2.299, 7.861, 5.368], [6.284, 1.317, 8.05], [1.38, 0.576, 11.371], [1.313, 3.153, 9.554], [9.587, 8.587, 9.272], [4.39, 4.369, 11.748], [7.448, 0.092, 12.275], [8.574, 0.166, 7.32], [7.247, 9.01, 11.638], [7.752, 3.458, 7.885], [4.335, 8.215, 11.408], [6.875, 2.536, 8.929], [5.674, 3.627, 11.152], [7.393, 1.615, 11.766], [7.122, 0.737, 6.793], [2.515, 6.272, 5.691], [0.587, 4.054, 7.314], [2.067, 0.52, 12.904], [5.873, 2.218, 11.938], [3.405, 5.615, 9.676], [2.121, 0.061, 5.39], [1.067, 1.28, 5.725], [9.272, 7.062, 12.751], [4.037, 5.784, 5.214], [10.129, 0.573, 5.391], [1.578, 8.262, 9.744], [3.575, 5.255, 8.143], [0.416, 9.106, 6.815], [7.031, 4.517, 11.259], [7.108, 8.424, 6.394], [8.637, 5.561, 12.837], [5.492, 5.781, 6.028], [1.964, 9.177, 6.265], [7.196, 9.66, 10.058], [5.8, 8.338, 12.013], [1.657, 3.068, 8.03], [7.347, 8.009, 7.954], [0.786, 3.56, 10.999], [7.837, 7.536, 10.772], [6.373, 9.893, 6.235], [3.551, 6.861, 11.871], [1.811, 4.686, 11.606], [0.163, 8.519, 10.476], [0.985, 2.749, 5.016], [1.237, 5.369, 5.143], [7.758, 1.949, 10.174], [6.233, 7.219, 5.762], [6.572, 4.59, 5.702], [0.334, 4.105, 5.713], [8.225, 8.368, 12.983], [6.282, 2.048, 15.428], [2.621, 7.652, 21.748], [0.858, 2.718, 23.563], [4.37, 6.538, 22.034], [6.116, 5.132, 21.549], [7.774, 3.785, 19.509], [6.174, 8.787, 18.035], [7.874, -0.088, 23.5], [6.336, -0.176, 19.446], [4.366, 2.722, 23.561], [0.865, -0.09, 23.506], [4.364, 1.287, 22.036], [7.844, 0.953, 19.949], [0.87, 6.535, 22.041], [9.322, 4.83, 19.508], [7.862, 2.721, 23.559], [7.885, 6.356, 19.882], [7.777, 4.168, 15.672], [2.676, 1.588, 18.069], [3.382, 4.214, 17.332], [9.613, 3.871, 23.136], [1.117, 8.065, 16.252], [6.093, 4.967, 19.439], [2.609, -0.125, 21.551], [9.613, -0.301, 19.438], [8.005, 8.986, 19.585], [9.187, 5.67, 15.684], [2.612, 3.87, 23.136], [2.562, 0.039, 19.451], [6.114, 2.403, 21.741], [7.862, 7.525, 18.113], [4.363, 5.162, 23.502], [0.86, 1.285, 22.034], [4.376, 7.97, 23.563], [5.531, 0.039, 15.854], [9.189, 5.823, 17.713], [6.115, 3.872, 23.13], [7.87, 7.971, 23.561], [6.121, 7.655, 21.739], [4.597, 7.511, 17.942], [0.796, 1.136, 19.831], [9.613, 5.131, 21.555], [1.881, 5.14, 18.304], [2.508, 8.908, 14.211], [9.623, 9.123, 23.132], [9.624, 7.653, 21.747], [0.436, 3.748, 18.73], [1.019, 9.114, 19.707], [5.689, 0.842, 17.742], [0.875, 7.968, 23.568], [4.639, 3.653, 19.732], [4.474, 2.438, 18.292], [0.612, 1.886, 17.783], [7.866, 1.287, 22.03], [6.123, 9.12, 23.131], [0.972, 6.298, 19.885], [4.583, 6.454, 19.813], [6.118, -0.122, 21.549], [7.861, 5.164, 23.508], [7.87, 6.538, 22.035], [4.367, -0.088, 23.504], [2.611, 2.399, 21.751], [9.619, -0.122, 21.544], [2.606, 5.127, 21.553], [9.426, 1.025, 17.948], [4.43, 0.947, 19.904], [3.592, 8.831, 19.328], [9.713, 8.76, 17.746], [0.864, 5.16, 23.513], [2.622, 9.121, 23.136], [6.204, 6.242, 17.812], [9.612, 2.405, 21.742], [9.789, 7.154, 14.304], [0.896, 5.202, 16.455], [2.104, 7.746, 19.65], [4.188, 0.285, 14.257], [4.061, 9.138, 16.522], [8.04, 7.327, 16.013], [8.426, 8.643, 14.831], [10.433, 4.416, 14.409], [10.683, 9.222, 16.6], [2.545, 6.975, 18.098], [3.644, 9.487, 12.138], [1.108, 4.108, 15.305], [6.403, 3.497, 15.887], [6.997, 9.614, 15.185], [6.032, 3.548, 17.403], [3.826, 4.945, 15.719], [2.493, 4.332, 14.707], [1.091, -0.148, 17.141], [0.971, 2.736, 15.958], [3.793, 6.667, 15.928], [5.345, 4.343, 15.146], [9.807, 9.64, 15.425], [3.139, 10.055, 13.456], [2.821, 8.139, 15.746]]}, "run_times": ["melt and quench of 2 cells with the learned potential PET-MAD, 64 runs (168 atoms): 2,604 to 7,128 s each on 4 vCPUs (AMD EPYC, Intel Xeon).", "r²SCAN relaxation, 127 runs (168 atoms): 114 to 1,436 s each on 16 vCPUs (AMD EPYC, Intel Xeon).", "HSE06 single point, 4 runs (168 atoms): 409 to 771 s each on 16 vCPUs (AMD EPYC, Intel Xeon)."]}